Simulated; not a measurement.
{"formula": "Ba2Sr2P2O", "space_group": "I4/mmm", "property": "band gap under pressure", "method": {"name": "r²SCAN+rVV10, from cells of slightly less and more volume with the shape and atoms relaxed, at 0 K", "program": "dft", "known_error": "In our tests of r²SCAN on nine mostly stiff crystals without moments, the gap's dE/d ln V was on average 1.0 eV from the measured one and its dE/dP 7 meV per GPa, though a soft crystal's error per GPa can be many times that."}, "caution": "The crystal's structure or ground state is in some doubt; see the notes after the results.", "values": {"gap_slope_with_pressure_meV_per_GPa": -40.9, "gap_slope_with_log_volume_eV": 2.12, "least_direct_gap_slope_with_log_volume_eV": 2.12, "hydrostatic_bulk_modulus_GPa": 51.8}, "structure": {"cell": {"a": 4.855, "c": 16.71}, "sites": [["Ba", "4e", 0, 0, 0.1734], ["Sr", "4c", 0, 0.5, 0], ["P", "4e", 0, 0, 0.3697], ["O", "2a", 0, 0, 0]], "relaxed_in": "r²SCAN+rVV10", "starting_structure": "a calculated one, made by putting other elements into a structure from the Materials Project or the Crystallography Open Database and relaxing it with the learned potential PET-OMat"}, "ground_state": {"method": "r²SCAN+rVV10", "program": "dft", "energy_above_hull_meV_per_atom": 0, "band_gap_eV": 0.87, "magnetic_order": "none"}, "notes_on_the_results": {"notes": ["With 2% less and more volume (steps of 0.02 in ln V), and the shape and atoms relaxed, the pressure changes by +1.08 and −0.99 GPa, which is a bulk modulus of 51.8 GPa. Each 1% of volume changes a by 0.31% and c by 0.38%.", "The r²SCAN+rVV10 gap changes by −44 meV when squeezed and by +40 meV when stretched, so dE/d ln V is 2.12 eV and dE/dP is −40.9 meV per GPa.", "The gap stays direct, so the least direct gap has nearly the same slope.", "The remaining notes are on the crystal's structure and ground state.", "At its size, the gap in r²SCAN+rVV10 is typically 20 to 40% too narrow, by our tests, and can be under half the real one."]}, "run_times": {"this_property": ["r²SCAN+rVV10 relaxation in a fixed cell, 5 runs (7 atoms, 243 k-points): from 6 s (1 step) to 10 s (4 steps) on 16 vCPUs (AMD EPYC), summing to 38 s.", "r²SCAN+rVV10 single point with band energies, 3 runs (7 atoms, bands at 30 k-points): from 10 s (75 k-points) to 12 s (147 k-points) on 4 vCPUs (AMD EPYC), summing to 33 s.", "Together these used 12 vCPU-minutes."]}}